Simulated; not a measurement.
{"subject": "a clean grain boundary", "material": "Ga2O3 (β phase)", "boundary": "(-201) twin boundary", "method": "Plane-wave PAW DFT in our DFT code, at 0 K, without vibrations or spin–orbit coupling. The cell is a periodic bicrystal of 80 atoms, with two equivalent boundaries about 19 Å apart. r²SCAN relaxed its atoms (to 0.01 eV/Å, from a shaken start in place of the program's test for saddles) and its third vector, with the other two held at r²SCAN's bulk lattice. The boundary's energy is the bicrystal's excess over the perfect crystal, on the same k-points in the plane. The work of separation is the energy to part one boundary into two faces in the same repeat, so it has no plastic work and no larger reconstruction. The faces are as the cut leaves them, and may keep part of the boundary. r²SCAN relaxed the faces on a coarser mesh, and their energy is on the bicrystal's. The values in HSE06 and PBEsol are single points on r²SCAN's structures, scaled evenly to each method's own bulk volume. The bicrystal's mesh has 20 k-points (12 in HSE06), a Gaussian smearing of 0.01 eV is extrapolated to none, and the smooth cutoff's middle is 540 eV in r²SCAN, 510 eV in HSE06 and 510 eV in PBEsol. The search for lower electronic states was on for these energies.", "search": "Potentials only proposed the structures. 1,565 trials, many with annealing, varied the grains' slide and the boundary's number of atoms, in repeats of up to 2 coincidence cells, at the crystal's own composition. Most ran on the learned potential NEP89, and the learned potential PET-MAD ranked the best. The first two searches, which were independent, ended on the same energy. r²SCAN relaxed 3 candidates, and this is the lowest that ended soundly, or the simplest within 0.003 J/m² plus 0.7% of it. The cut is the weakest that the potential found among 4 flat and wavy ones.", "lab_check": "Too few measurements could be compared to pass or fail our energies of oxides' boundaries. The mean error of r²SCAN was 0.83 J/m² for 2 loosely measured polycrystals, MgO and Al₂O₃ (45% of their size). Two or three ordered boundaries stood for each.", "our_tests": "These are of samples from all our crystals. Of 62 boundaries searched again, about three times as long and from other seeds, 4 fell by 3 to 5% in energy and no other by over 1%. In 30, grains 1.7 times as thick changed the energy by 1.3% on average (at most 6.5%), and the excess volume by 0.03 Å (10% of its mean). Relaxing 13 again, with no symmetry and the program's own tolerances and test for saddles, left 12 within 0.5%, while one grain of the other transformed. On six, VASP's r²SCAN was within 3% of our DFT code's in the work of separation, and in the energy within 4%, or 0.003 J/m² for a twin of 0.02.", "doubts": ["Its work of separation is an upper bound, as a larger repeat or a further search may find a weaker cut."], "geometry": {"relation": "The upper grain is the lower one turned by 180° about the boundary's normal.", "disorientation_deg": 180, "lower_grain's_directions": {"x": "[010]", "y": "[-10-2]"}, "r²SCAN_lattice_constants_A": [12.257, 3.04, 5.809], "r²SCAN_beta_deg": 103.8, "space_group": "C2/m", "in_series": ["twins by 180° about the boundary's normal"]}, "boundary_energy_J_m2": {"r²SCAN": 0.253, "HSE06": 0.254, "PBEsol": 0.234}, "work_of_separation_J_m2": {"r²SCAN": 1.9, "HSE06": 1.64, "PBEsol": 1.6}, "agreement": "The methods agree on the sign of the boundary's energy, and span 8% of r²SCAN's value. The methods agree on the sign of the work of separation, and span 16% of r²SCAN's value.", "r²SCAN_plain_faces": {"about": "r²SCAN relaxed the perfect crystal's slab, 14 Å thick or more and in its smallest repeat, at the flat cut on this plane that the potential found weakest. Where the grains' planes differ, it's the mean of their two slabs. Those faces may be polar, and then lie far above the reconstructed ones that a real crystal would have. The work to those faces is the work of that cleaving less the boundary's energy.", "work_of_cleaving_the_perfect_crystal_J_m2": 2.15, "work_of_separation_to_those_faces_J_m2": 1.89}, "r²SCAN_form": {"about": "A bond joins unlike atoms within 2.6 Å, so any between like atoms go uncounted. An atom is disturbed if its nearest shells, of twelve or more atoms, lie, as a root mean square, over a tenth of the shortest bond from their places in either grain. A hole's radius is the distance from its middle to the nearest nucleus. Counts are for one boundary.", "excess_volume_A3_per_A2": 0.02, "repeat_in_coincidence_cells": 1, "repeat's_area_A2": 22.4, "the_boundary's_plane_is": "a glide plane", "disturbed_atoms_per_nm2": 35.7, "net_bonds_missing_per_nm2": 0.0, "bonds_cut_in_separation_per_nm2": 8.9, "shortest_distances_A": {"bicrystal": {"Ga–Ga": 3.04, "Ga–O": 1.83, "O–O": 2.61}, "bulk": {"Ga–Ga": 3.04, "Ga–O": 1.83, "O–O": 2.62}}, "roomiest_hole's_radius_A": {"bicrystal": 1.99, "bulk": 1.92}}, "r²SCAN_sites": {"about": "The 5 most disturbed of the boundary's unlike sites, and then the bulk's. The bulk's charges and moments are each element's mean.", "columns": ["element", "height_over_the_boundary_A", "in_each_repeat", "bonds", "shortest_bond_A", "mean_bond_A", "voronoi_volume_A3", "bader_charge_e"], "rows": [["Ga", 0.49, 2, 4, 1.84, 1.86, 9.8, 1.96], ["O", 1.29, 2, 4, 1.89, 2.04, 11.1, -1.33], ["O", 1.05, 2, 3, 1.84, 1.88, 11.8, -1.32], ["Ga", 2.35, 2, 6, 1.92, 2.0, 8.1, 2.03], ["O", 1.39, 2, 3, 1.85, 1.9, 11.8, -1.34], ["Ga", "bulk", null, 4, 1.83, 1.84, 9.9, 1.99], ["Ga", "bulk", null, 6, 1.94, 2.0, 8.1, 1.99], ["O", "bulk", null, 3, 1.83, 1.91, 12.2, -1.33], ["O", "bulk", null, 4, 1.87, 2.01, 10.8, -1.33], ["O", "bulk", null, 3, 1.84, 1.87, 11.5, -1.33]]}, "band_edges_eV": {"about": "The bicrystal's levels are of its sampled k-points alone, which can miss their extremes by tenths of an eV, and a level within about 0.05 eV of an edge can't be told from it. The grains' edges are the perfect crystal's, aligned by the potentials at the atoms in their middles, and where the grains differ, the edge nearer to midgap is taken, and their offset alone narrows the cell's gap. A level beyond its edge, or a gap wider than the crystal's, comes from that sampling or the thin grains, and means only that no level was found in the gap there.", "r²SCAN": {"gap": 2.91, "the_perfect_crystal's_gap": 3.03, "highest_filled_level_over_the_valence_edge": 0.09, "lowest_empty_level_over_the_conduction_edge": -0.02}, "HSE06": {"gap": 4.06, "the_perfect_crystal's_gap": 4.19, "highest_filled_level_over_the_valence_edge": 0.1, "lowest_empty_level_over_the_conduction_edge": -0.02}, "PBEsol": {"gap": 2.13, "the_perfect_crystal's_gap": 2.23, "highest_filled_level_over_the_valence_edge": 0.09, "lowest_empty_level_over_the_conduction_edge": -0.02}}, "r²SCAN_other_forms": [{"repeat_in_coincidence_cells": 1, "boundary_energy_J_m2": 0.414, "excess_volume_A3_per_A2": -0.04}], "r²SCAN_structure": {"about": "The relaxed bicrystal, in Cartesian Å. One boundary lies at z = 18.78, and the other at about 0.", "cell": [[3.04, 0.0, 0.0], [1.52, 7.37, 0.0], [0.0, 0.0, 37.566]], "atoms": ["Ga 1.41 5.14 0.49", "O 2.94 6.02 1.05", "O 3.16 1.10 1.29", "O 1.48 3.53 1.39", "Ga 3.01 2.82 2.35", "Ga 1.46 0.08 2.36", "O 1.46 6.79 3.35", "O 1.54 1.82 3.37", "O 3.00 4.29 3.62", "Ga 1.48 5.15 4.17", "Ga 1.54 1.70 5.23", "O 3.06 2.56 5.81", "O 1.52 0.04 6.01", "O 1.51 5.01 6.03", "Ga 1.52 6.75 7.03", "Ga 3.04 4.04 7.06", "O 3.04 5.79 8.07", "O 1.53 3.38 8.07", "O 3.04 0.86 8.28", "Ga 1.52 1.72 8.86", "Ga 3.04 5.65 9.93", "O 1.52 6.51 10.50", "O 3.03 3.99 10.71", "O 1.52 1.58 10.72", "Ga 1.52 3.33 11.72", "Ga 3.04 0.62 11.75", "O 3.04 2.36 12.75", "O 3.04 7.33 12.77", "O 1.50 4.81 12.97", "Ga 3.02 5.67 13.55", "Ga 3.08 2.22 14.61", "O 1.56 3.08 15.16", "O 3.02 5.55 15.41", "O 3.10 0.58 15.44", "Ga 3.10 7.29 16.43", "Ga 1.55 4.55 16.43", "O 3.08 3.84 17.39", "O 1.40 6.27 17.50", "O 1.62 1.35 17.73", "Ga 3.15 2.23 18.30", "Ga 3.91 5.92 19.27", "O 2.38 5.03 19.83", "O 0.64 2.58 20.07", "O 2.32 0.16 20.18", "Ga 0.79 0.87 21.14", "Ga 2.34 3.60 21.14", "O 3.86 4.26 22.13", "O 2.26 1.86 22.15", "O 2.32 6.77 22.40", "Ga 3.84 5.91 22.95", "Ga 2.26 1.99 24.02", "O 0.74 1.13 24.60", "O 2.28 3.65 24.79", "O 3.80 6.04 24.82", "Ga 3.80 4.30 25.82", "Ga 2.28 7.01 25.84", "O 2.28 5.27 26.85", "O 2.27 0.30 26.86", "O 0.76 2.82 27.06", "Ga 2.28 1.96 27.64", "Ga 2.28 5.41 28.71", "O 3.80 4.55 29.29", "O 2.29 7.07 29.49", "O 2.28 2.10 29.50", "Ga 2.28 0.36 30.51", "Ga 0.76 3.07 30.53", "O 0.75 1.33 31.53", "O 2.28 3.72 31.56", "O 3.82 6.24 31.75", "Ga 2.30 5.38 32.33", "Ga 0.72 1.46 33.40", "O 2.24 0.60 33.95", "O 2.30 5.51 34.19", "O 0.70 3.11 34.22", "Ga 2.22 3.77 35.21", "Ga 3.77 6.50 35.21", "O 2.24 7.21 36.17", "O 3.92 4.79 36.28", "O 2.18 2.34 36.52", "Ga 0.65 1.45 37.08"]}, "run_times": ["search for the boundary's low forms, on the learned potential NEP89 (in LAMMPS) and the learned potential PET-MAD, 2 runs: 789 to 809 s each on 16 vCPUs (AMD EPYC).", "r²SCAN relaxation of the bulk, in our DFT code (10 atoms): 30 s on 16 vCPUs (AMD EPYC).", "r²SCAN relaxation of one form of the boundary, with single points of it and of the perfect crystal, in our DFT code, 3 runs (70 to 80 atoms): 64 to 141 s each on 16 vCPUs (AMD EPYC, Intel Xeon).", "r²SCAN single points of the bicrystal and the perfect crystal, in our DFT code, 2 runs (70 to 80 atoms): 92 to 742 s each on 16 vCPUs (Intel Xeon).", "search for the weakest cut, on the learned potential PET-MAD (80 atoms): 88 s on 16 vCPUs (AMD EPYC).", "r²SCAN relaxation and single point of the cleaved cell, in our DFT code (80 atoms): 228 s on 16 vCPUs (Intel Xeon).", "HSE06 relaxation of the bulk, in our DFT code (10 atoms): 154 s on 16 vCPUs (AMD EPYC).", "HSE06 single points of the bicrystal and the perfect crystal, in our DFT code (80 atoms): 46 s on one H100.", "HSE06 single point of the cleaved cell, in our DFT code (80 atoms): 56 s on one H100.", "PBEsol relaxation of the bulk, in our DFT code (10 atoms): 39 s on 16 vCPUs (AMD EPYC).", "PBEsol single points of the bicrystal and the perfect crystal, in our DFT code (80 atoms): 66 s on 16 vCPUs (AMD EPYC).", "PBEsol single point of the cleaved cell, in our DFT code (80 atoms): 204 s on 16 vCPUs (Intel Xeon).", "search for the perfect crystal's weakest flat cut, on the learned potential PET-MAD (30 atoms): 110 s on 8 vCPUs (AMD EPYC).", "r²SCAN relaxation and single point of the cleaved cell, in our DFT code (30 atoms): 101 s on 8 vCPUs (Intel Xeon)."]}